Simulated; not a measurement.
{"formula": "Ba2Pt", "space_group": "R-3m", "property": "vacancy", "of": {"defect": "Pt vacancy", "charge": 0}, "method": {"name": "r²SCAN+rVV10 supercell, relaxed in a fixed cell", "program": "dft", "known_error": "In 25 pure metals the vacancy's energy was 0.3 eV from the measured one on average and up to 1.1 eV off; no alloy or metallic compound was checked, and of magnetic compounds only two oxides, whose O vacancies were 0.3 and 0.9 eV too high."}, "notes": ["It is in a supercell of 48 atoms that repeats every 12.9 Å.", "In the compound the chemical potential of Pt is at most its element's, and wherever it is lower, the vacancy costs less by as much.", "The values leave out spin–orbit coupling."], "caution": "Some of these results are doubtful; see the notes after them.", "structure": {"cell": {"a": 4.553, "c": 22.26}, "sites": [["Ba", "6c", 0, 0, 0.2583], ["Pt", "3a", 0, 0, 0]], "relaxed_in": "r²SCAN+rVV10", "starting_structure": "a calculated one from the Materials Cloud three-dimensional crystals database, as copied in the data set Massive Atomic Diversity"}, "values": {"formation_energy_with_its_atom_put_in_its_element_eV": 1.76, "the_same_with_no_atom_moved_eV": 1.88, "element_as": "fcc Pt (space group Fm-3m)", "change_of_net_moment_muB": null}, "ground_state": {"method": "r²SCAN+rVV10", "program": "dft", "energy_above_hull_meV_per_atom": 0, "magnetic_order": "none"}, "notes_on_the_results": {"notes": ["Relaxing moves the nearest atoms: 6 Ba by 0.12 Å outwards.", "A learned potential (PET-OMat) gave DFT its first guess, and found no other low minimum by pushing the atoms around this vacancy.", "It came out with a moment of 0.4 μB, which isn't settled, since r²SCAN gives false moments to some non-magnetic metals.", "The remaining notes are on the crystal's structure and ground state.", "Only estimates put some other structures of this formula higher, so one may still be lower. They rest partly on a stored DFT result in the DFT code's r²SCAN, shifted by a fit to the scale of the DFT code's r²SCAN+rVV10, and partly on a structure that a learned potential relaxed, and DFT didn't."]}, "run_times": {"this_property": ["The learned potential PET-OMat, relaxations of a supercell with a vacancy (47 atoms, 1 defect position): 25 s on 16 vCPUs (AMD EPYC).", "r²SCAN+rVV10 relaxation in a fixed cell, 3 runs (3×3×3 k-mesh): from 35 s (48 atoms, 3 steps) to 3.0 min (47 atoms, spin-polarised, 2 steps) on 16 vCPUs (AMD EPYC), summing to 4.5 min.", "r²SCAN+rVV10 single point, 4 runs (47 atoms, spin-polarised): from 2.5 min (3×3×3 k-mesh) to 9.6 min (80 k-points) on 16 vCPUs (AMD EPYC), summing to 18 min.", "r²SCAN+rVV10 single point, 2 runs (3 atoms): 8 s (432 k-points) and 30 s (1,280 k-points) on 4 vCPUs (AMD EPYC).", "Together these used 6.0 vCPU-hours.", "Its runs, timed or not, include those on the perfect crystal, but not any shared ones behind its element's energy."]}}